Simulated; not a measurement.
{"formula": "Zr3Nb2Ir3", "space_group": "P6_3/mcm", "property": "electric field gradients and quadrupole couplings", "method": {"name": "r²SCAN", "program": "dft", "known_error": "These runs use's own PAW data, which differ from the ground state's."}, "notes": ["The gradients are for atoms at rest. Vzz is the tensor's principal value of largest size. A coupling is the size of eQVzz/h, for the isotope's tabulated quadrupole moment Q (Stone, IAEA, INDC(NDS)-0833, 2021).", "Spin–orbit coupling is left out, which can move the gradients at and beside Ir. In our tests it moved some heavy elements' by next to nothing, and Bi's in Bi₂Se₃ by over half."], "caution": "Some of these results are doubtful; see the notes after them.", "values": {"sites": {"Zr": {"Vzz_1e21_V_per_m2": -3.26, "asymmetry": 0.69, "isotope": "91Zr", "quadrupole_coupling_size_MHz": 13.9, "highest_NQR_line_MHz": 3.86}, "Nb": {"Vzz_1e21_V_per_m2": 6.27, "asymmetry": 0.0, "isotope": "93Nb", "quadrupole_coupling_size_MHz": 48.5, "highest_NQR_line_MHz": 8.09}, "Ir": {"Vzz_1e21_V_per_m2": -3.04, "asymmetry": 0.88, "Vzz_axis": "at right angles to c", "isotope": "191Ir", "quadrupole_coupling_size_MHz": 59.9, "highest_NQR_line_MHz": 33.6}}}, "structure": {"cell": {"a": 8.037, "c": 5.272}, "sites": [["Zr", "6g", 0.2465, 0, 0.25], ["Nb", "4d", "1/3", "2/3", 0], ["Ir", "6g", 0.5952, 0, 0.25]], "relaxed_in": "r²SCAN", "starting_structure": "a guess, made by putting other elements into another crystal's structure, and relaxing or resizing it with learned potentials"}, "ground_state": {"method": "r²SCAN", "program": "dft", "energy_above_hull_meV_per_atom": 0, "magnetic_order": "none"}, "notes_on_the_results": {"notes": ["At Ir, a coarser mesh of k-points changes the gradient by 6%.", "By Löwdin's projections in the DFT code, Ir's d orbitals hold 7.91 electrons, and dxy + dx²−y² − (dxz + dyz)/2 − dz² is +0.04, with z along the axis of Vzz. These counts move charge from anions to cations, so they compare only between sites with like neighbours, and to about 0.03 electron. A positive imbalance makes Vzz more positive, but uneven p orbitals, which aren't counted, often outweigh it.", "The gradient at Ir is less sure than the known error says.", "At Zr and Nb, a coarser mesh of k-points may change the gradient by up to a quarter, or by 0.04 × 10²¹ V/m² where it is small.", "Where the asymmetry is near 1, Vzz's sign and axis say little."]}, "run_times": {"this_property": ["r²SCAN single point with electric field gradients (16 atoms, 768 k-points): 2.3 min on 4 vCPUs (Intel Xeon).", "r²SCAN single point with electric field gradients on a coarser k-mesh as a check (16 atoms, 360 k-points): 46 s on 4 vCPUs (Intel Xeon).", "r²SCAN single point (16 atoms, 360 k-points): 91 s on 4 vCPUs (Intel Xeon).", "Together these used 18 vCPU-minutes."]}}